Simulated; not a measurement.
{"formula": "ZrRhGe", "space_group": "P-62m", "property": "relaxed structure and formation energy", "method": {"name": "r²SCAN", "program": "dft", "known_error": "On alloys and other crystals with few anions or none in our tests, it missed measured formation enthalpies by 0.05 eV per atom and volumes by 1.5% on average. Its competing phases and elements may have used any of our builds. Put on one zero, their energies agreed within 0.13 meV per atom in nine of ten, but about one magnetic run in fifty ended in another state."}, "notes": ["A learned potential took the relaxation's first steps, and DFT finished it. No distortion of lower symmetry was looked for, except any that an order of spins or orbitals brings, so the crystal may be unstable against one.", "The hull is built from a list of measured and predicted phases of these elements, in the same method. Most of those were relaxed by a learned potential and then loosely by DFT, which in a few left the potential's cell as it was.", "In our tests the cohesive energies of 22 transition metals missed by 0.4 eV per atom on average, and a compound carries its elements' errors in proportion.", "The states at the Fermi level are averaged over about 0.1 eV.", "A label such as Ge1 counts that element's sites, in the structure's order.", "The formation energy is relative to ω-Zr (lower in r²SCAN than its usual form), fcc Rh and diamond Ge."], "structure": {"cell": {"a": 6.603, "c": 3.965}, "sites": [["Zr", "3f", 0.4252, 0, 0], ["Rh", "3g", 0.7543, 0, 0.5], ["Ge", "1a", 0, 0, 0], ["Ge", "2d", "1/3", "2/3", 0.5]], "relaxed_in": "r²SCAN", "before_relaxation": {"source": "a calculated one from the Open Quantum Materials Database", "space_group": "P-62m", "cell": {"a": 6.662, "c": 3.971}, "sites": [["Zr", "3f", 0.4237, 0, 0], ["Rh", "3g", 0.754, 0, 0.5], ["Ge", "1a", 0, 0, 0], ["Ge", "2d", "1/3", "2/3", 0.5]]}}, "values": {"formation_energy_eV_per_atom": -0.987, "energy_above_hull_meV_per_atom": 18, "cohesive_energy_eV_per_atom": 5.99, "band_gap_eV": 0.0, "states_at_fermi_level_per_eV_per_atom": 0.67, "unenhanced_sommerfeld_coefficient_mJ_per_K2_per_mol_of_atoms": 1.58, "density_g_per_cm3": 8.88, "volume_Å3_per_atom": 16.63, "magnetic_order": "none", "dimensions_of_bonding": 3, "is_polar": false, "nearest_neighbours_Å": {"Rh–Ge": 2.54, "Zr–Ge": 2.79}, "neighbours": {"Zr": "5 Ge (4 at 2.79 and 1 at 2.81 Å), 6 Rh (2 at 2.94 and 4 at 3.14 Å) and 4 Zr at 3.41 Å", "Rh": "4 Ge (2 at 2.54 and 2 at 2.56 Å), 2 Rh at 2.81 Å and 6 Zr (2 at 2.94 and 4 at 3.14 Å)", "Ge1": "6 Rh at 2.56 Å and 3 Zr at 2.81 Å", "Ge2": "3 Rh at 2.54 Å and 6 Zr at 2.79 Å"}, "shortest_distances_of_other_pairs_Å": {"Ge–Ge": 3.81}, "lowest_mixture_of_other_formulas": [{"formula": "Zr4Rh7Ge6", "space_group": "Im-3m", "share_of_atoms": 0.498, "formation_energy_eV_per_atom": -0.913, "structure_is_by_analogy": true}, {"formula": "Zr5Ge4", "space_group": "P4_12_12", "share_of_atoms": 0.297, "formation_energy_eV_per_atom": -0.921, "structure_is_from": "the Materials Project"}, {"formula": "Zr2Rh5Ge", "space_group": "Pbam", "share_of_atoms": 0.205, "formation_energy_eV_per_atom": -0.906, "structure_is_from": "Alexandria"}], "energy_above_that_mixture_meV_per_atom": -72}, "notes_on_the_results": {"notes": ["The crystal lies 18 meV per atom above another structure of this formula, one from the Materials Project in space group Pnma. That structure has a formation energy of −1.005 eV per atom and 16.7 Å³ per atom, and is listed with 12 atoms in its primitive cell. On its own mesh of k-points, that structure's gap is zero in r²SCAN. The Materials Project or the COD lists a sample in that space group.", "No lower state came from starting with parallel or opposed spins."]}, "run_times": {"relaxation_and_ground_state": ["The learned potential PET-MAD, first guess at the structure, which DFT may not use (9 atoms): 8 s on 4 vCPUs (AMD EPYC).", "r²SCAN single point, 11 runs: from 7 s (9 atoms, 270 k-points, light settings) to 43 s (18 atoms, 135 k-points, spin-polarised, light settings) on 4 vCPUs, summing to 3.2 min.", "r²SCAN single point, 3 runs (18 atoms, spin-polarised, light settings): from 20 s (162 k-points) to 32 s (180 k-points) on 16 vCPUs (Intel Xeon), summing to 74 s.", "r²SCAN relaxation (9 atoms, 360 k-points, 6 steps): 15 s on 4 vCPUs (AMD EPYC).", "r²SCAN single point with band energies (9 atoms, 360 k-points, bands at 144 k-points): 36 s on 4 vCPUs (Intel Xeon).", "Together these used 36 vCPU-minutes."]}}